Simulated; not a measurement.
{"formula": "Fe2CoRh", "space_group": "P4/mmm", "property": "magnetic ground state among collinear orders", "method": {"name": "r²SCAN", "program": "dft", "known_error": "On metals of V to Ni other than oxides and halides in our tests, it told rightly whether a magnet has a net moment or is an antiferromagnet in 82 of 96, made strong magnets' net moments 14% too large on average, and gave moments to 13 of 22 that have no magnetic order. Its competing phases and elements may have used any of our builds. Put on one zero, their energies agreed within 0.13 meV per atom in nine of ten, but about one magnetic run in fifty ended in another state."}, "notes": ["The moments are spins alone, and a site's is that within a sphere whose radius is about 0.4 of its atom's shortest bond.", "Moments that are too large can reverse the polarisation's sign, as they do in iron.", "r²SCAN puts the magnetic metals Cr, Fe and Co too low in energy beside many of their compounds, so one that has been made can seem unstable, most of all where that element is among its competing phases.", "In our tests r²SCAN made most magnetic metals' net moments too large, a few by over half. A weak moment can be several times too large, and even a large one may not be real."], "caution": "Some of these results are doubtful; see the notes after them.", "structure": {"cell": {"a": 2.911, "c": 5.866}, "sites": [["Fe", "2g", 0, 0, 0.235], ["Co", "1c", 0.5, 0.5, 0], ["Rh", "1d", 0.5, 0.5, 0.5]], "relaxed_in": "r²SCAN", "starting_structure": "a calculated one from the Alexandria database"}, "values": {"magnetic_order": "ferromagnetic", "kind_of_order_is_decided_in_this_method": true, "net_moment_μB_per_formula_unit": 9.17, "magnetisation_T": 2.15, "site_moments_μB": {"Fe": 3.26, "Co": 1.99, "Rh": 1.01}, "spin_polarisation_at_fermi_level_percent": -60, "list_of_orders": [{"order": "parallel spins", "energy_meV_per_magnetic_atom": 0}, {"order": "spins opposed in none of the Co–Fe pairs at 2.48 Å, none of the Fe–Fe pairs at 2.76 Å and all at 3.11 Å", "energy_meV_per_magnetic_atom": 63}, {"order": "spins opposed in half of the Co–Fe pairs at 2.48 Å, all of the Fe–Fe pairs at 2.76 Å and none at 3.11 Å (1.4 μB on Co)", "energy_meV_per_magnetic_atom": 271}]}, "ground_state": {"method": "r²SCAN", "program": "dft", "energy_above_hull_meV_per_atom": 11}, "notes_on_the_results": {"notes": ["By their coarse meshes of k-points, the list's energies can be several meV off.", "The polarisation is averaged over about 0.1 eV, and is negative since it favours the minority spin.", "This is the lowest state found from 16 collinear starts. The list's distances and energies, per Fe or Co atom, are from rougher runs with fewer k-points, on the structure relaxed from parallel spins. With the two compared states relaxed and with the full k-points, the best other state lies 58 meV per Fe or Co atom higher. The list leaves out further states, from +275 up.", "The ground state leaves out spin–orbit coupling, which is strong on Rh, and can change or remove the moments, and with them the order and any gap."]}}